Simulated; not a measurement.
{"formula": "LaYCu2O2S2", "space_group": "P4mm", "property": "effective masses", "method": {"name": "r²SCAN without spin–orbit coupling or phonons, as the bare bands' conductivity masses, averaged over each edge's carriers at 300 K", "program": "The DFT code and BoltzTraP2 26.3.1", "known_error": "In our tests against HSE06 with spin–orbit coupling, r²SCAN's mean masses were 8% off for the electrons of 12 semiconductors and 13% off for the holes of nine, which were mostly too light."}, "notes": ["A carrier's mass is the harmonic mean over directions.", "The distance to the next band is the least at one k-point, among the states within 0.1 eV of the edge.", "The remaining notes are on the crystal's structure and ground state.", "r²SCAN binds monovalent Cu in oxides too weakly against divalent Cu and the metal, by about 0.1 eV for each Cu atom in our test against measurement. So it makes Cu₂O unstable against CuO and Cu, though the real one is stable.", "r²SCAN puts Cu's and Ag's filled d levels too high, so such a compound's gap is typically 0.6 to 1.1 eV too narrow, and can close."], "structure": {"cell": {"a": 3.898, "c": 8.435}, "sites": [["La", "1a", 0, 0, 0], ["Y", "1b", 0.5, 0.5, 0.285], ["Cu", "2c", 0.5, 0, 0.6387], ["O", "2c", 0.5, 0, 0.1568], ["S", "1a", 0, 0, 0.4778], ["S", "1b", 0.5, 0.5, 0.8089]], "relaxed_in": "r²SCAN", "starting_structure": "a calculated one from the Open Quantum Materials Database"}, "values": {"electron_mass_mₑ": 0.44, "electron_masses_by_direction_mₑ": {"in the ab plane": 0.37, "along c": 0.78}, "electron_density_of_states_mass_mₑ": 0.45, "effective_density_of_conduction_states_at_300_K_per_cm3": 7.5e+18, "conduction_bottom_at": "Γ", "distance_to_the_next_conduction_band_eV": 0.08, "hole_mass_mₑ": 1.2, "hole_masses_by_direction_mₑ": {"in the ab plane": 0.9, "along c": 4.0}, "hole_density_of_states_mass_mₑ": 2.5, "effective_density_of_valence_states_at_300_K_per_cm3": 1e+20, "valence_top_at": "Γ", "distance_to_the_next_valence_band_eV": 0.0}, "ground_state": {"method": "r²SCAN", "program": "dft", "energy_above_hull_meV_per_atom": 29, "magnetic_order": "none"}, "notes_on_the_results": {"notes": ["Two bands meet at the valence top."]}, "run_times": {"this_property": ["r²SCAN single point with band energies, 5 runs (8 atoms, 64 k-points): from 7 s (bands at 1 k-point) to 20 s (bands at 117 k-points) on 4 vCPUs (AMD EPYC), summing to 74 s.", "r²SCAN single point with band energies, 2 runs (8 atoms, 64 k-points, bands at 320 k-points): 10 s each on 16 vCPUs (AMD EPYC).", "BoltzTraP2, band interpolation and Boltzmann transport (8 atoms, 5 bands, 402 irreducible k-points): 15 s on 4 vCPUs (Intel Xeon).", "Together these used 11 vCPU-minutes."]}}